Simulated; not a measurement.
{"film": "CoSi", "face": "CoSi(100)", "precursor": "CoCp2", "co_reactants": ["SiH3Cl"], "abbreviations": {"CpH": "cyclopentadiene, C5H6", "Cp": "cyclopentadienyl, C5H5"}, "about": "A calculated cycle of thermal atomic layer deposition (ALD), in growth on one face of the film itself, so it says nothing of nucleation on another material. Its values are calculated, and use a measurement only where they say so. The precursor and the process may never have been tried, and volatility wasn't calculated. * marks an adsorbed species, (g) a gas and (s) a solid. Formulas show which atoms are joined, and no multiple bonds.", "caveat": "In rev-vdW-DF2's tests of this slab with Cl, CO and an adatom, a finer k-mesh than the energies' moved an energy of adsorption by up to 0.008 eV (0.5%), a wider cell (where the site was the same) by 0.005 eV (0.3%), and more held layers by 0.01 eV (0.7%), where the percentages are of those energies' mean size. The clean slab has no moment in rev-vdW-DF2, but r²SCAN+rVV10 has a magnetic state that is 20 meV an atom lower, which isn't used.", "series": ["Thermal ALD on CoSi(100) with SiH3Cl, in which the metal's precursor changes", "Thermal ALD on CoSi(100) from CoCp2, in which the co-reactant changes", "Thermal ALD from CoCp2 and SiH3Cl, in which the film or its face changes"], "conditions": "CoCp2 at 10 Pa for 2 s, then SiH3Cl at 100 Pa for 10 s, each followed by 5 s in vacuum.", "method": {"slab": "The slab was cut from the crystal at rev-vdW-DF2's lattice (a = 4.419 Å), and is 7.5 Å thick, with its lowest 50% of atoms held and Co and Si outermost. In rev-vdW-DF2 it had the lowest surface energy, by only 1 to 3%, of 29 endings of 6 low-index faces that aren't polar, each in its smallest cell, at chemical potentials midway between those of the film's equilibria with its two neighbouring solids.", "dft": "Plane-wave PAW DFT in our DFT code. Each adsorbed fragment and each step was calculated alone on a slab about 11 to 14 Å wide. Learned potentials proposed poses and paths, and rev-vdW-DF2 gave the structures and the adsorbates' harmonic vibrations. r²SCAN+rVV10, optB88-vdW and RPBE are single points on those. optB88-vdW is close kin to rev-vdW-DF2, so their agreement shows little. RPBE has no dispersion, and can leave a molecule unbound on those structures, which acts as a false barrier to its landing, so its kinetics means little for bulky precursors. r²SCAN+rVV10 would make this slab a magnet, so for states with a moment it ran without spin, and rev-vdW-DF2's change with spin was added. ", "network": "The steps were listed by rule: the loss of each ligand, the scissions of small fragments, chosen transfers of H and of ligands, and the ways to volatile products. A step outside that list may be faster. A metal complex or silane that any of our cycles doses is taken only in the pose in which it lands, even where a step makes it on the face. Some have a form that is lower by 0.2 to about 2 eV, so such a step can be far too slow. A larger ligand breaks down only by the one or two routes that a rough search with the learned potential PET-MAD found easiest, and takes H in one order. That choice matters: for one Ru precursor, adding other cycles' carbon fragments cut the growth 7 to 600 times, and the precursor's own deposition thousands of times.", "rates": "Harmonic transition-state theory, on the adsorbates' own modes less a saddle's lowest, with those under 50 cm⁻¹ raised to that, and ideal gases with their full entropy. There's no tunnelling, and equivalent paths count once. Diffusion and a molecule's landing in its adsorbed state are assumed to have no barrier. An atom joins or leaves a solid, with no barrier, as a bare adatom. On a flat face a lone one usually lies well above the solid, so the last ligand may leave more easily at a real step or island. A metal atom can also do so with one of the face's O, as at a kink, and in a further run with one halogen. Either can give etching, which may or may not be real. Where DFT's layers of a compound film's own elements, or of Al or Zn, gather into islands, atoms also pass straight between those and the solids, which can speed etching as well as growth, though a step's values are a lone adatom's. Other atoms first have to leave theirs.", "simulation": "Our own mean-field rate equations, with 15 sites a nm² and nothing fitted to measurements, ran from the clean face for up to 100 cycles. Residues can go on building up for thousands, so even a growth that isn't marked as still changing may later fall, or stop. By-products never return, one with a metal, Si or B but no C or H leaves no faster than its vapour pressure in that functional allows (where it isn't also a reactant, and the calculated solids and 100 Pa of O2 can make it up; RPBE's is often many powers of ten above the others', and can give false etching), and the face keeps its structure. In a cycle, residues stay on top and block the face, and a solid that their chemical potentials favour is only noted. The precursor was also run by itself, on the steps that all its cycles on this face share, and once more with its metal's carbides, nitrides, oxides and phosphides free to grow and one atomic layer of the film within reach. Any carbon of its own can also become graphite, with no barrier, in a third such run, and in no other. In those three its own O, and its N except on a nitride, are crowded as its other fragments are. No other solid has a surface of its own, so the model can miss the growth of an oxide that ends a real window. The cycles ended sooner only where they repeated exactly, or were very slow to integrate. Any others are marked as still changing if their deposit varied by over 5% plus 0.005 atoms a nm² in the last 30, unless they swing. A swing's mean can depend on the time steps. The metal and each calculated compound of the film's two elements can grow, with no barrier to nucleation or to mixing, though a bare metal atom reaches a compound only through its pure solid, and one atomic layer of the earlier film can react in each cycle, or in the whole of a reactant's run by itself. Many windows rest on that depth. Si or B that nothing takes up stays adsorbed, so its dose limits itself by assumption. Bare foreign adatoms that are under 1e-20 a site name no solid, unless the face also holds islands of them, or bare carbon chains.", "crowding": "A fragment's binding weakens as in DFT's layers of it, or of one with the same two or more atoms other than H, and steeply beyond the densest, which a small cell can make too sharp for a large ligand. Any other, and NH3, is raised by the layer's spreading pressure times its van der Waals footprint, and if it's volatile by at most its binding. Any attraction in DFT's layers is left out, unless single atoms gather into islands. A gas with a calculated vapour pressure counts as volatile above 1e-4 Pa, a sharp switch that can itself start or stop the growth. Only this cycle's own layers lend their curves, so another cycle on this face may crowd the same fragment differently. A molecule that may lie on top of the layer takes almost no room, so one that evaporates slowly can pile up past a layer. A metal complex's saddle is raised as its reactants are, and any other by the mean of its two sides. There are no hydrogen bonds between unlike species, so NH3 and H2O are hindered too much. In 5678 of our rev-vdW-DF2 calculations of a fragment or a saddle in a layer of another, made after this rule was chosen, the mean rise was 0.52 eV, and 0.80 eV by this rule, whose mean error was 0.50 eV (77% of the rises' mean size). 40% of those layers were of O, CO, Cl or F, and 75% on pure metals. A full layer can jam, since a step's products need their whole size in it, which can give a false lack of growth. Growth can be very sensitive to those sizes: making one residue 7% smaller cut one cycle's a hundredfold, and giving fragments that differ only in H their own sizes, in place of one, moved some onsets by over 200 K, in several functionals alike. The model also assumes that H crowds only H, that bare metal atoms crowd only each other, that a co-reactant's own O, N, halogen, Si, B, Al or Zn species crowd only each other (but for O beside a halide or oxide precursor), and that all the rest crowd each other. In DFT's layers those groups do crowd each other. The assumption stands in for a real layer's defects and for reactions on top of it, so the groups' amounts can add up to more than a real face holds. One further run has a single group. Where a layer was calculated in two cells, and its lone fragment binds more strongly in the wider one than in the narrower, that gain is left out, as is any smaller repulsion."}, "checks_against_measurements": ["This model missed our pass mark against published processes (70% of each outcome right, and temperatures within 50 K, better than guessing their median and 75% in order). So did an earlier version, whose cases guided its changes. It ran at its own doses, on flat faces, and is fitted to no case, but wasn't built blind to any. Growth counted, self-limited or not, at any temperature that the paper tried, unless one foreign solid stayed favoured. The figures are rev-vdW-DF2's. Its new cases are too few for a pass. Of 6 processes that grew the metal, it grew it in 3, but all of those are just old cases with one more dose. In 6 that grew an oxide or a nitride, it grew no metal, but nothing else either. For 7 precursors, its temperatures of decomposition were a mean 219 K from the published ones (42% of the absolute temperature; +162 K with its sign), or 120 K (23%; +40 K) if their carbon can become graphite, against 85 K for guessing their median. Many of the published ones are only upper bounds, and one is disputed. On the old cases, which are no test of the changes, it grew the metal in 19 of the 24 that did (RPBE in 4, and rev-vdW-DF2 in 2 if every adsorbate crowds every other), and wrongly in 3 of the 11 that didn't. It was off by 78 K (16%; +58 K) in 18 lowest reported temperatures of growth, against 47 K for guessing, and by 267 K (50%; +255 K) in 8 of decomposition, or 126 K (24%; +37 K) with graphite, against 86 K. Temperatures outside 50 to 650 °C count as those ends, and without graphite 9 of the 15 precursors didn't decompose below 650 °C. Most of the processes that grew the metal burn the ligands of Ru, Rh or Ir, and none confirms the model's growth from a chloride, or of a silicide or an aluminide.", "Against the tabulated enthalpies of 26 whole reactions of 12 precursors (halides, carbonyls and RuO₄), for each molecule of precursor, the mean absolute error was 1.57 eV (47% of the mean size) in rev-vdW-DF2, 1.59 (47%) in r²SCAN+rVV10, 1.94 (57%) in optB88-vdW and 1.76 (52%) in RPBE. Every one was too far uphill in every method, so the methods' spread doesn't show this error. VASP repeated three of them in all but RPBE, and was a further 0.05 to 0.36 eV uphill (2% to 13% of the error). In rev-vdW-DF2, 93 differences between them of over 0.3 eV (5.1 on average) were 15% off, and 95% had the right sign. So rev-vdW-DF2 missed our pass mark (0.5 eV and 15%). For 3 that burn two precursors' ligands, the mean absolute error was 5.53 eV (8.9% of the mean size) in rev-vdW-DF2, 4.46 (7.1%) in r²SCAN+rVV10, 5.67 (9.1%) in optB88-vdW and 4.88 (7.8%) in RPBE. So rev-vdW-DF2 missed our pass mark (the same).", "Against 15 barriers of small molecules on Ru, Rh, Ir and NiAl, derived from measurements (three are those of functionals that match molecular beams, one of them RPBE), the mean absolute error was 0.41 eV (46% of the mean size) in rev-vdW-DF2, 0.50 (55%) in r²SCAN+rVV10, 0.35 (39%) in optB88-vdW and 0.16 (18%) in RPBE. On average rev-vdW-DF2 put the 7 from the gas 0.56 eV (77%) too low, the 5 splittings on the surface 0.29 eV (31%) too low and the 3 recombinations 0.28 eV (22%) too high. In rev-vdW-DF2, 29 differences between them of over 0.2 eV (0.87 on average) were 58% off, and 86% had the right sign. So rev-vdW-DF2 missed our pass mark (0.2 eV and 25%, with differences under 50% off and 85% right in sign). RPBE met it. Trends between faces are barely tested. No measured case had a halogen, a precursor or a large ligand, or was on Mo or a silicide.", "Against 9 binding energies of H, O and small molecules on Ru, Rh and Ir, derived from measurements, the mean absolute error was 0.33 eV (29% of the mean size) in rev-vdW-DF2, 0.49 (43%) in r²SCAN+rVV10, 0.33 (29%) in optB88-vdW and 0.29 (25%) in RPBE. In rev-vdW-DF2, all of them were too strong. RPBE's error is mostly that of NH₃ and two alkanes, which it binds too weakly or not at all. In rev-vdW-DF2, 7 differences between them of over 0.2 eV (0.61 on average) were 25% off, and 100% had the right sign. So rev-vdW-DF2 missed our pass mark (0.2 eV and 25%, with differences under 50% off and 85% right in sign). Trends between faces are barely tested. No measured case had a halogen, a precursor or a large ligand, or was on Mo or a compound."], "this_network": {"fragments": 76, "steps": {"with a saddle": 97, "with no saddle on their lowest proposed path": 1, "with an estimated top": 2, "dropped, since a fragment of theirs falls apart by itself": 1}, "layers": 14}, "how_steps_are_given": "Each functional's list is the reaction energy and the barrier (electronic, in eV), and log10 of the rate constant per second at 200, 300 and 400 °C. All are for the bare face, and count from reactants that lie apart, so crowding changes them. A rate is the constant times each reactant's coverage, and a landing's is for one site at its dose's pressure. The bonds and the prefactor are rev-vdW-DF2's, and the prefactor goes with the electronic barrier at 300 °C. The lists of fastest steps rank only scissions, chosen transfers and desorption, and not additions or most other reverse steps, which may be faster.", "cycle": {"simulation": "rev-vdW-DF2's at 500 °C", "outcome": "self-limited growth, off the film's composition, with solid SiC favoured", "its last cycle's balance for each Co atom, to two figures, without traces but with side reactions, which an endless supply of gas can make huge": "CoCp2(g) + 3.1 SiH3Cl(g) → CoSi2(s) + 1.1 SiCl2(g) + 5 C2H2(g) + 4.1 H2(g) + 0.93 HCl(g)", "route": "One closed route along that cycle's net flows, for one unit of CoSi2. Others run beside it, so its net reaction needn't be the balance.", "net": {"reaction": "CoCp2(g) + 4 SiH3Cl(g) → CoSi2(s) + 2 SiCl2(g) + 5 C2H2(g) + 6 H2(g)", "electronic energy, and free energy at 200, 300 and 400 °C with each gas at 1 bar, in eV": {"rev-vdW-DF2": [10.98, 4.94, 3.82, 2.69], "r²SCAN+rVV10": [12.46, 6.41, 5.3, 4.17], "optB88-vdW": [10.98, 4.93, 3.82, 2.69], "RPBE": [10.43, 4.39, 3.28, 2.15]}, "agreement": "The functionals agree on the sign at 300 °C, where they differ by up to 2.02 eV, or 50% of its mean size.", "by_other_methods": {"about": "Enthalpy at 298 K, partly from measurement. The gases and the solid's free atoms are in each method, in Gaussians, with rev-vdW-DF2's vibrations. The atoms condense by their elements' measured enthalpies of sublimation (CRC Handbook, 2000), and a compound forms from its elements in rev-vdW-DF2. It has no spin–orbit coupling, whose lowering of a heavy atom would put deposition further downhill. No rate or simulation uses it. Against the tabulated enthalpies of 12 reductions of gaseous halides and oxides by H₂, the mean absolute error was 0.46 eV (20% of the mean size) in ωB97M-V, 0.55 (23%) in ωB97M(2) and 0.35 (15%) in CCSD(T). So ωB97M-V missed our pass mark (0.5 eV and 15%). On the 26 reactions by which the slabs' methods were checked, the mean absolute error was 0.72 eV (21% of the mean size) in ωB97M-V, 0.85 (25%) in ωB97M(2) and 0.32 (9.4%) in CCSD(T). On the 3 that burn ligands, the mean absolute error was 1.68 eV (2.7% of the mean size) in ωB97M-V, 1.68 (2.7%) in ωB97M(2) and 0.32 (2.1%) in CCSD(T) (on the 1 that gave a value). No scored case had Rh or Ir. The double hybrid ωB97M(2) can break down on Ni and Co complexes: it gives 4.0 eV for Ni(CO)4 → Ni + 4 CO, over twice CCSD(T)'s 1.9. No scored case had Co.", "enthalpy_at_25_°C_eV": {"ωB97M-V": 9.78, "ωB97M(2)": 11.43}}}, "doses": [{"dose": "CoCp2", "sum": "CoCp2(g) + 2 Si* → CoSi2(s) + 5 C2H2(g)", "steps": [{"step": "CoCp2(g) → CoCp2*", "rev-vdW-DF2": [-1.41, 0.0, 3.8, 3.7, 3.7], "r²SCAN+rVV10": [-1.33, 0.0, 3.8, 3.7, 3.7], "optB88-vdW": [-1.4, 0.0, 3.8, 3.7, 3.7], "RPBE": [-0.28, 0.0, 0.6, 0.4, 0.2]}, {"step": "CoCp2* → Co(cyclo[CCHCHCHCH])(Cp)* + H*", "rev-vdW-DF2": [-1.28, 0.2, 11.4, 11.6, 11.7], "r²SCAN+rVV10": [-1.45, 0.09, 12.6, 12.6, 12.6], "optB88-vdW": [-1.04, 0.24, 11.0, 11.2, 11.4], "RPBE": [-0.05, 0.39, 9.4, 9.9, 10.3], "bonds_at_the_saddle": "C–H 1.55 Å", "log10_prefactor": 13.3}, {"step": "Co(cyclo[CCHCHCHCH])(Cp)* → Co(Cp)* + cyclo[CCHCHCHCH]*", "rev-vdW-DF2": [-0.3, 0.86, 4.2, 5.8, 6.9], "r²SCAN+rVV10": [-0.34, 0.98, 2.9, 4.7, 6.0], "optB88-vdW": [-0.43, 0.73, 5.5, 6.9, 7.9], "RPBE": [-0.71, 0.45, 8.4, 9.3, 9.9], "bonds_at_the_saddle": "Co–C 2.55 Å", "log10_prefactor": 13.3}, {"step": "Co(Cp)* → Co(cyclo[CCHCHCHCH])* + H*", "rev-vdW-DF2": [0.63, 0.87, 4.4, 5.8, 6.8], "r²SCAN+rVV10": [0.63, 0.87, 4.5, 5.9, 6.9], "optB88-vdW": [0.67, 0.96, 3.6, 5.1, 6.2], "RPBE": [0.76, 1.04, 2.7, 4.4, 5.6], "bonds_at_the_saddle": "C–H 1.75 Å", "log10_prefactor": 13.5}, {"step": "Co(cyclo[CCHCHCHCH])* → Co* + cyclo[CCHCHCHCH]*", "note": "Its lowest proposed path had no saddle. Any further barrier is the height of a pose on that path over the lowest one.", "rev-vdW-DF2": [1.32, 2.02, -6.6, -2.8, -0.1], "r²SCAN+rVV10": [1.53, 2.31, -9.6, -5.3, -2.3], "optB88-vdW": [1.29, 1.92, -5.5, -1.9, 0.6], "RPBE": [1.28, 1.76, -3.8, -0.5, 1.9], "log10_prefactor": 15.0}, {"step": "cyclo[CCHCHCHCH]* → cyclo[CCCHCHCH]* + H*", "times": "2", "rev-vdW-DF2": [0.58, 0.73, 7.0, 8.0, 8.8], "r²SCAN+rVV10": [0.56, 0.69, 7.5, 8.4, 9.1], "optB88-vdW": [0.7, 0.89, 5.3, 6.6, 7.6], "RPBE": [0.79, 1.02, 3.9, 5.5, 6.6], "bonds_at_the_saddle": "C–H 1.80 Å", "log10_prefactor": 14.5}, {"step": "cyclo[CCCHCHCH]* → CHCHCCCH*", "times": "2", "rev-vdW-DF2": [0.08, 1.25, 0.6, 2.8, 4.4], "r²SCAN+rVV10": [0.0, 1.3, 0.1, 2.4, 4.0], "optB88-vdW": [0.1, 1.31, 0.0, 2.4, 4.0], "RPBE": [0.04, 1.34, -0.3, 2.1, 3.8], "bonds_at_the_saddle": "C–C 2.25 Å", "log10_prefactor": 13.9}, {"step": "CHCHCCCH* → CHCHC* + CHC*", "times": "2", "rev-vdW-DF2": [0.75, 1.19, 1.1, 3.3, 4.8], "r²SCAN+rVV10": [0.73, 1.21, 0.9, 3.1, 4.7], "optB88-vdW": [0.63, 1.11, 2.0, 4.0, 5.4], "RPBE": [0.61, 1.19, 1.1, 3.3, 4.8], "bonds_at_the_saddle": "C–C 2.17 Å", "log10_prefactor": 13.8}, {"step": "CHCHC* → CHC* + CH*", "times": "2", "rev-vdW-DF2": [0.82, 1.8, -5.2, -1.9, 0.4], "r²SCAN+rVV10": [0.73, 1.83, -5.5, -2.2, 0.2], "optB88-vdW": [0.71, 1.74, -4.5, -1.4, 0.9], "RPBE": [0.78, 1.8, -5.1, -1.9, 0.4], "bonds_at_the_saddle": "C–C 1.90 Å", "log10_prefactor": 13.9}, {"step": "CH* → C* + H*", "rev-vdW-DF2": [1.08, 1.85, -4.7, -1.5, 0.7], "r²SCAN+rVV10": [1.25, 2.02, -6.4, -2.9, -0.5], "optB88-vdW": [1.06, 1.87, -4.9, -1.7, 0.6], "RPBE": [1.26, 1.9, -5.2, -1.9, 0.4], "bonds_at_the_saddle": "C–H 1.77 Å", "log10_prefactor": 14.8}, {"step": "CH* + C* → CHC*", "rev-vdW-DF2": [-0.55, 0.92, 3.7, 5.4, 6.6], "r²SCAN+rVV10": [-0.52, 0.98, 3.1, 4.9, 6.1], "optB88-vdW": [-0.56, 0.99, 3.0, 4.8, 6.0], "RPBE": [-1.03, 0.75, 5.5, 6.9, 7.8], "bonds_at_the_saddle": "C–C 2.17 Å", "log10_prefactor": 13.5}, {"step": "CHC* + H* → C2H2*", "times": "5", "rev-vdW-DF2": [-0.6, 0.18, 10.6, 10.9, 11.1], "r²SCAN+rVV10": [-0.57, 0.17, 10.8, 11.1, 11.3], "optB88-vdW": [-0.53, 0.3, 9.3, 9.9, 10.3], "RPBE": [-0.45, 0.52, 7.1, 8.0, 8.7], "bonds_at_the_saddle": "C–H 1.78 Å", "log10_prefactor": 12.5}, {"step": "C2H2* → C2H2(g)", "times": "5", "rev-vdW-DF2": [2.07, 2.07, -4.1, -0.4, 2.2], "r²SCAN+rVV10": [2.26, 2.26, -6.2, -2.1, 0.7], "optB88-vdW": [1.93, 1.93, -2.7, 0.8, 3.2], "RPBE": [1.34, 1.34, 3.7, 6.0, 7.7], "log10_prefactor": 17.8}, {"step": "Co* → Co(s)", "note": "r²SCAN+rVV10's energy is left out, since the adatom's borrowed change with spin wouldn't cancel against the solid's own. That functional's simulation still uses it.", "reaction_energy_eV": {"rev-vdW-DF2": -1.12, "optB88-vdW": -1.08, "RPBE": -0.96}}, {"step": "1/2 Co(s) + Si* → 1/2 CoSi2(s)", "times": "2", "reaction_energy_eV": {"rev-vdW-DF2": -0.59, "r²SCAN+rVV10": -0.55, "optB88-vdW": -0.58, "RPBE": -0.57}}]}, {"dose": "SiH3Cl", "sum": "4 SiH3Cl(g) → 2 SiCl2(g) + 6 H2(g) + 2 Si*", "steps": [{"step": "SiH3Cl(g) → SiH3Cl*", "times": "4", "rev-vdW-DF2": [-1.57, 0.0, 5.0, 5.0, 4.9], "r²SCAN+rVV10": [-1.78, 0.0, 5.0, 5.0, 4.9], "optB88-vdW": [-1.49, 0.0, 5.0, 5.0, 4.9], "RPBE": [-0.74, 0.0, 5.0, 5.0, 4.9]}, {"step": "SiH3Cl* → SiH2Cl* + H*, with no saddle by assumption", "times": "4", "note": "Many starts of SiH3Cl* fell apart as they relaxed on the learned potential PET-MAD, so the simulation lets it split and rejoin with no saddle, beside any path that has one. DFT didn't test that.", "reaction_energy_eV": {"rev-vdW-DF2": -0.18, "r²SCAN+rVV10": -0.25, "optB88-vdW": -0.03, "RPBE": -0.08}}, {"step": "SiH2Cl* → SiHCl* + H*", "times": "4", "rev-vdW-DF2": [0.26, 0.26, 10.8, 11.3, 11.7], "r²SCAN+rVV10": [0.28, 0.28, 10.5, 11.1, 11.5], "optB88-vdW": [0.25, 0.25, 10.8, 11.4, 11.7], "RPBE": [0.22, 0.22, 11.2, 11.6, 12.0], "bonds_at_the_saddle": "Si–H 2.37 Å", "log10_prefactor": 13.6}, {"step": "SiHCl* → SiCl* + H*", "times": "4", "rev-vdW-DF2": [0.07, 0.26, 10.9, 11.3, 11.6], "r²SCAN+rVV10": [0.17, 0.22, 11.2, 11.6, 11.9], "optB88-vdW": [0.08, 0.28, 10.7, 11.2, 11.5], "RPBE": [0.1, 0.15, 12.0, 12.3, 12.5], "bonds_at_the_saddle": "Si–H 2.40 Å", "log10_prefactor": 13.6}, {"step": "SiCl* → Cl* + Si*", "times": "2", "rev-vdW-DF2": [0.03, 0.09, 11.6, 11.8, 11.9], "r²SCAN+rVV10": [-0.03, 0.1, 11.5, 11.7, 11.8], "optB88-vdW": [0.04, 0.09, 11.7, 11.8, 11.9], "RPBE": [-0.03, 0.09, 11.7, 11.8, 11.9], "bonds_at_the_saddle": "Si–Cl 3.07 Å", "log10_prefactor": 12.6}, {"step": "SiCl* + Cl* → SiCl2*", "times": "2", "rev-vdW-DF2": [0.06, 0.29, 9.2, 9.8, 10.2], "r²SCAN+rVV10": [-0.01, 0.22, 10.1, 10.5, 10.8], "optB88-vdW": [0.06, 0.28, 9.3, 9.9, 10.2], "RPBE": [0.01, 0.2, 10.2, 10.6, 10.9], "bonds_at_the_saddle": "Cl–Si 3.58 Å", "log10_prefactor": 12.4}, {"step": "SiCl2* → SiCl2(g)", "times": "2", "rev-vdW-DF2": [2.42, 2.42, -7.8, -3.5, -0.5], "r²SCAN+rVV10": [2.89, 2.89, -12.8, -7.6, -4.0], "optB88-vdW": [2.29, 2.29, -6.4, -2.4, 0.5], "RPBE": [1.55, 1.55, 1.5, 4.1, 6.0], "log10_prefactor": 17.8}, {"step": "2 H* → H2*", "times": "6", "rev-vdW-DF2": [-0.21, 0.22, 11.6, 12.0, 12.3], "r²SCAN+rVV10": [-0.26, 0.16, 12.2, 12.5, 12.7], "optB88-vdW": [-0.2, 0.26, 11.1, 11.6, 11.9], "RPBE": [-0.21, 0.26, 11.1, 11.6, 11.9], "bonds_at_the_saddle": "H–H 1.97 Å", "log10_prefactor": 13.9}, {"step": "H2* → H2(g)", "times": "6", "rev-vdW-DF2": [0.66, 0.66, 8.5, 9.6, 10.3], "r²SCAN+rVV10": [0.83, 0.83, 6.6, 8.0, 9.0], "optB88-vdW": [0.59, 0.59, 9.2, 10.2, 10.8], "RPBE": [0.44, 0.44, 10.8, 11.5, 11.9], "log10_prefactor": 15.3}]}]}, "competing_reactions": {"fastest_steps_of_each_reactant_and_ligand": {"CoCp2*": [{"step": "CoCp2* → Co(cyclo[CCHCHCHCH])(Cp)* + H*", "values": "as above"}, {"step": "CoCp2* → CoCp2(g)", "rev-vdW-DF2": [1.41, 1.41, 4.1, 6.5, 8.2], "r²SCAN+rVV10": [1.33, 1.33, 4.9, 7.2, 8.7], "optB88-vdW": [1.4, 1.4, 4.2, 6.5, 8.2], "RPBE": [0.28, 0.28, 13.0, 13.1, 13.1], "log10_prefactor": 18.9}, {"step": "CoCp2* → Co(Cp)* + (Cp)*", "note": "Its top isn't a converged saddle, but is held where a learned potential's was.", "rev-vdW-DF2": [-1.9, 1.27, 0.0, 2.3, 3.9], "r²SCAN+rVV10": [-2.03, 1.4, -1.3, 1.2, 3.0], "optB88-vdW": [-1.87, 1.21, 0.8, 2.9, 4.4], "RPBE": [-1.21, 1.55, -2.9, -0.1, 1.9], "log10_prefactor": 13.5}], "SiH3Cl*": [{"step": "SiH3Cl* → SiH2Cl* + H*, with no saddle by assumption", "values": "as above"}, {"step": "SiH3Cl* → SiH2Cl* + H*", "rev-vdW-DF2": [-0.18, 0.35, 10.3, 10.8, 11.2], "r²SCAN+rVV10": [-0.25, 0.38, 9.9, 10.5, 11.0], "optB88-vdW": [-0.03, 0.37, 10.0, 10.6, 11.0], "RPBE": [-0.08, 0.35, 10.2, 10.8, 11.2], "bonds_at_the_saddle": "Si–H 2.68 Å", "log10_prefactor": 13.9}, {"step": "SiH3Cl* → SiH3* + Cl*", "rev-vdW-DF2": [-0.06, 0.4, 8.7, 9.4, 9.9], "r²SCAN+rVV10": [-0.15, 0.44, 8.2, 9.1, 9.6], "optB88-vdW": [0.04, 0.38, 8.8, 9.6, 10.0], "RPBE": [-0.04, 0.38, 8.8, 9.6, 10.1], "bonds_at_the_saddle": "Si–Cl 2.86 Å", "log10_prefactor": 12.9}, {"step": "SiH3Cl* → SiH3Cl(g)", "rev-vdW-DF2": [1.57, 1.57, 0.5, 3.3, 5.2], "r²SCAN+rVV10": [1.78, 1.78, -1.8, 1.4, 3.6], "optB88-vdW": [1.49, 1.49, 1.3, 3.9, 5.7], "RPBE": [0.74, 0.74, 9.3, 10.6, 11.4], "log10_prefactor": 17.0}], "(Cp)*": [{"step": "(Cp)* → cyclo[CCHCHCHCH]* + H*", "rev-vdW-DF2": [0.32, 1.12, 2.5, 4.3, 5.6], "r²SCAN+rVV10": [0.24, 1.03, 3.4, 5.1, 6.2], "optB88-vdW": [0.4, 1.32, 0.3, 2.5, 4.0], "RPBE": [0.44, 1.47, -1.2, 1.2, 3.0], "bonds_at_the_saddle": "C–H 1.81 Å", "log10_prefactor": 14.1}, {"step": "(Cp)* → CHCHCHCHCH*", "rev-vdW-DF2": [0.24, 1.07, 2.2, 4.1, 5.4], "r²SCAN+rVV10": [0.14, 1.08, 2.1, 4.0, 5.4], "optB88-vdW": [0.25, 1.09, 2.0, 3.9, 5.3], "RPBE": [0.38, 1.15, 1.4, 3.4, 4.8], "bonds_at_the_saddle": "C–C 2.30 Å", "log10_prefactor": 13.5}]}, "the_precursor_alone": {"about": "One dose and purge of the precursor on the clean face at 400 °C, in rev-vdW-DF2's simulation.", "gases_given_off_less_taken_up_per_nm2": {"H2(g)": 4.0, "CoCp2(g)": -1.8, "C2H2(g)": 1.1}, "left_on_each_nm2": {"CHCHC*": 2.5, "C2*": 1.8, "cyclo[CCCHCHCH]*": 0.45, "CHCHCCCH*": 0.39, "CHCHCHC*": 0.16}, "one_of_its_routes": "CoSi(s) + CoCp2(g) → Co2Si(s) + 2 cyclo[CCCHCHCH]* + 2 H2(g)", "steps": [{"step": "CoCp2(g) → CoCp2*", "values": "as above"}, {"step": "CoCp2* → Co(cyclo[CCHCHCHCH])(Cp)* + H*", "values": "as above"}, {"step": "Co(cyclo[CCHCHCHCH])(Cp)* → Co(Cp)* + cyclo[CCHCHCHCH]*", "values": "as above"}, {"step": "Co(Cp)* → Co(cyclo[CCHCHCHCH])* + H*", "values": "as above"}, {"step": "Co(cyclo[CCHCHCHCH])* → Co* + cyclo[CCHCHCHCH]*", "values": "as above"}, {"step": "cyclo[CCHCHCHCH]* → cyclo[CCCHCHCH]* + H*", "times": "2", "values": "as above"}, {"step": "2 H* → H2*", "times": "2", "values": "as above"}, {"step": "H2* → H2(g)", "times": "2", "values": "as above"}, {"step": "Co* → Co(s)", "values": "as above"}, {"step": "2 CoSi(s) → Co2Si(s) + Si*", "reaction_energy_eV": {"rev-vdW-DF2": 0.94, "r²SCAN+rVV10": 0.9, "optB88-vdW": 0.84, "RPBE": 0.96}}, {"step": "Co(s) + Si* → CoSi(s)", "reaction_energy_eV": {"rev-vdW-DF2": -1.09, "r²SCAN+rVV10": -0.94, "optB88-vdW": -1.0, "RPBE": -1.05}}]}, "by_thermodynamics": {"about": "Each reactant's most favourable overall reaction by itself or with the film, whatever its rate, among the calculated solids and this network's gases, by rev-vdW-DF2's free energy at 300 °C.", "CoCp2": {"reaction": "CoSi(s) + CoCp2(g) → Co2Si(s) + 15/2 C(s) + 5/2 CH4(g)", "electronic energy, and free energy at 200, 300 and 400 °C with each gas at 1 bar, in eV": {"rev-vdW-DF2": [-5.13, -5.8, -5.93, -6.04], "r²SCAN+rVV10": [-5.13, -5.8, -5.93, -6.04], "optB88-vdW": [-5.28, -5.94, -6.07, -6.19], "RPBE": [-4.04, -4.71, -4.84, -4.95]}, "agreement": "The functionals agree on the sign at 300 °C, where they differ by up to 1.23 eV, or 22% of its mean size."}, "SiH3Cl": {"reaction": "3/4 CoSi(s) + SiH3Cl(g) → 3/4 CoSi2(s) + 1/4 SiCl4(g) + 3/2 H2(g)", "electronic energy, and free energy at 200, 300 and 400 °C with each gas at 1 bar, in eV": {"rev-vdW-DF2": [-0.33, -0.67, -0.73, -0.79], "r²SCAN+rVV10": [-0.36, -0.69, -0.75, -0.82], "optB88-vdW": [-0.27, -0.6, -0.66, -0.72], "RPBE": [-0.12, -0.45, -0.51, -0.57]}, "agreement": "The functionals agree on the sign at 300 °C, where they differ by up to 0.24 eV, or 36% of its mean size."}}, "decomposition_in_the_gas": {"method": "Single points in Gaussian bases in our DFT code, on PBE0-D3(BJ) structures, for the single steps that a search with the learned potential OrbMol-v2 found likeliest. Saddles have transition-state theory's rates, and bonds that break without one a ceiling, from rejoining at every collision. The rates are for 10 Pa of the vapour in 100 Pa of N2, and are forward ones alone, so less is lost where the products rejoin. Surfaces, chains and routes of several steps aren't counted, and can be far faster. Against 5 measured rates of silanes' and aluminium alkyls' eliminations at high pressure, the rates were off by a mean factor of 18.1 in ωB97M-V, 19.8 in PBE0-D3(BJ) and 86.0 in r²SCAN-D4. As free-energy barriers, in ωB97M-V, 8 differences between them of over 0.2 eV (0.68 on average) were 29% off, and 100% had the right sign. So ωB97M-V missed our pass mark (tenfold, with differences under 50% off and 85% right in sign). No transition metal's rate was checked, nor the slowing at low pressure. These rates aren't in the simulation.", "CoCp2": {"fastest_at_400_°C": "CoCp2 → CoCp + Cp", "doubts": ["Some of these results are doubtful; see the notes after them."], "log10 of a ceiling on the calculated channels' forward rate per second at 200, 300 and 400 °C": {"ωB97M-V": [-18.3, -11.6, -6.9], "PBE0-D3(BJ)": [-18.1, -11.4, -6.7], "r²SCAN-D4": [-22.8, -15.3, -10.0], "ωB97M(2)": [-30.3, -21.5, -15.3], "CCSD(T)": [-26.1, -18.1, -12.4]}, "notes_on_the_results": {"doubts": ["ωB97M-V's energy of CoCp2 → CoCp + Cp is 71 kJ/mol below CCSD(T)'s 435 (both electronic), so the main value is unsure.", "The energy of CoCp2 → CoCp + Cp by ωB97M(2) lies 68 kJ/mol outside the other functionals' 361 to 404 (all electronic). Either side may be wrong."]}}, "SiH3Cl": {"fastest_at_400_°C": "SiH3Cl → SiHCl + H2", "log10 of the calculated channels' forward rate per second at 200, 300 and 400 °C": {"ωB97M-V": [-16.1, -11.2, -7.7], "PBE0-D3(BJ)": [-14.9, -10.2, -6.9], "r²SCAN-D4": [-14.4, -9.8, -6.6], "ωB97M(2)": [-17.2, -12.1, -8.5], "CCSD(T)": [-16.5, -11.5, -8.0]}}}}, "simulated_growth": {"about": "Simulated every 25 °C. Growth is the metal's atoms a nm² in the last cycle, and counts from 0.15. It's unlimited, as in chemical vapour deposition, if it's over 30 or if a dose of the precursor by itself still deposits over a quarter as much after 200 to 1,900 s of it, on the shared steps, which lack any traps or routes that this cycle's add. That deposit may then still be changing, by tenfold or more. What one reactant deposits otherwise is named at about that share, and etching is a net loss of the metal. Such rates assume an endless supply of gas. Self-limited growth needn't be saturated, since the cycle may clear the residues that stop a reactant by itself. A window is where growth is self-limited, the metal's share of the deposit is within 9 at.% of the film's, the precursor doesn't go on depositing with its residues, and no foreign solid is named. One is named only if it's favoured at the end of every dose (in unlimited growth, of the precursor's), among the elements and the incomplete set of compounds, nearly all binary, that were calculated. The face also has to hold over one atom a nm² of each of its foreign elements, even if only in whole ligands, so a solid may be favoured within a window too. Of several, the one that gains most for each of its atoms is named, though another may be more stable. All four functionals put every checked deposition from a halide, a carbonyl or RuO4 too far uphill, by about half of its enthalpy's mean size, so a lack of growth, or etching, may be false even where they agree.", "doubt": "Any metal from the precursor by itself grows at this compound face's rates, though it would soon cover the face, so such growth may be false. The precursor's carbon has no sink in the model's main runs, so any that stays shuts the face, and limits the growth by assumption. A lack of deposition by the precursor alone, or a window's upper end, is therefore no sign that it's stable. In the other limit, if its carbon can also become graphite with no barrier, which may be too easy, the precursor alone first goes on depositing at 400 °C in rev-vdW-DF2. Only bare C atoms and chains become graphite, so any other fragments can jam the face, and delay that by over 100 K. ", "rev-vdW-DF2": {"outcomes": {"50 °C": "no growth of CoSi", "75 to 100 °C": "no growth of CoSi, with solid C favoured", "125 to 475 °C": "no growth of CoSi, with solid SiC favoured", "500 °C": "self-limited growth, off the film's composition, with solid SiC favoured", "525 to 550 °C": "self-limited growth, off the film's composition, with solid C favoured", "575 to 650 °C": "self-limited growth, off the film's composition, with solid SiC favoured"}, "°C": [100, 150, 200, 250, 300, 350, 400], "Co in a cycle": [0, 0, 0, 0, 0, 0.005, 0.035], "Si in a cycle": [0, 0, 0, 0, 0.0073, 0.01, 0.069], "Co from the precursor alone, with no sink for its carbon": [0, 0, 0, 0, 0.014, 0, 0], "Co from the precursor alone, if its residues can form solids, and its carbon graphite, with no barrier": [0, 0, 0, 0, 0.018, 0, 2.2], "still_changing_in_the_last_cycle": "300 °C", "C left in broken ligands by its first dose": [9.6, 10, 13, 17, 17, 16, 16], "at_400_°C_where_the_cycles_give_no_growth": {"left_on_each_nm2": {"Si*": 16, "C2*": 4.5, "CHCHCHC*": 0.97, "CHCHC*": 0.35}, "most_limiting_step": "C2H2* → C2H2(g), in the dose and purge of CoCp2. Its barrier on the bare face is 2.07 eV. Made ten times faster both ways, it raises the growth a few cycles later from 0.035 to 0.35, the most of 23 tried that pile up no residue. Over the last 20 of 200 more cycles the mean growth is 0.24 with that haste, and 0.035 without."}}, "r²SCAN+rVV10": {"outcomes": {"50 °C": "no growth of CoSi", "75 to 125 °C": "no growth of CoSi, with solid C favoured", "150 to 650 °C": "no growth of CoSi, with solid SiC favoured"}, "°C": [100, 150, 200, 250, 300, 350, 400], "Co in a cycle": [0, 0, 0, 0, 0, 0, 0], "Si in a cycle": [0, 0, 0, 0, 0, 0.0097, 0], "Co from the precursor alone, with no sink for its carbon": [0, 0, 0, 0, 0, 0, 0.021], "Co from the precursor alone, if its residues can form solids, and its carbon graphite, with no barrier": [0, 0, 0, 0, 0, 0, 0.018], "still_changing_in_the_last_cycle": "375 °C", "C left in broken ligands by its first dose": [9.5, 9.5, 11, 15, 16, 16, 16], "at_400_°C_where_the_cycles_give_no_growth": {"left_on_each_nm2": {"Si*": 16, "C2*": 3.6, "CHCHCHC*": 1.6, "CHCHC*": 0.41}, "most_limiting_step": "None was found within a few cycles, but making C2H2* → C2H2(g) ten times faster both ways helps later. Over the last 20 of 200 more cycles the mean growth is 0.0065 with that haste, and 0.0022 without. No other step was followed so long."}}, "optB88-vdW": {"outcomes": {"50 °C": "no growth of CoSi", "75 to 125 °C": "no growth of CoSi, with solid C favoured", "150 to 375 °C": "no growth of CoSi, with solid SiC favoured", "400 to 500 °C": "self-limited growth, off the film's composition, with solid SiC favoured", "525 to 650 °C": "self-limited growth, off the film's composition, with solid C favoured"}, "°C": [100, 150, 200, 250, 300, 350, 400], "Co in a cycle": [0, 0, 0, 0.0068, 0, 0.0092, 0.45], "Si in a cycle": [0, 0, 0, 0.013, 0.0053, 0.018, 0.9], "Co from the precursor alone, with no sink for its carbon": [0, 0, 0, 0, 0.019, 0, 0.022], "Co from the precursor alone, if its residues can form solids, and its carbon graphite, with no barrier": [0, 0, 0, 0, 0.024, 0, 2.7], "still_changing_in_the_last_cycle": "275 °C", "C left in broken ligands by its first dose": [9.3, 8.7, 12, 16, 16, 16, 16], "at_375_°C_where_the_cycles_give_no_growth": {"left_on_each_nm2": {"Si*": 16, "CHCHCHC*": 3.0, "C2*": 0.62, "CHCHC*": 0.42}, "most_limiting_step": "C2H2* → C2H2(g), in the dose and purge of CoCp2. Its barrier on the bare face is 1.93 eV. Made ten times faster both ways, it raises the growth a few cycles later from 0.12 to 0.29, the most of 19 tried that pile up no residue. Over the last 20 of 200 more cycles the mean growth is 0.29 with that haste, and 0.12 without."}}, "RPBE": {"outcomes": {"50 °C": "no growth of CoSi", "75 to 350 °C": "no growth of CoSi, with solid SiC favoured", "375 to 400 °C": "no growth of CoSi, with solid C favoured", "425 to 650 °C": "no growth of CoSi, with solid SiC favoured"}, "°C": [100, 150, 200, 250, 300, 350, 400], "Co in a cycle": [0, 0, 0, 0, 0.011, 0.041, 0.038], "Si in a cycle": [0, 0, 0, 0, 0.021, 0.083, 0.077], "Co from the precursor alone, with no sink for its carbon": [0, 0, 0, 0.0069, 0.0078, 0.009, 0.0097], "Co from the precursor alone, if its residues can form solids, and its carbon graphite, with no barrier": [0, 0, 0, 0.015, 0.018, 0.053, 0.069], "C left in broken ligands by its first dose": [0.073, 0.12, 0.23, 0.34, 0.44, 0.49, 0.55], "at_400_°C_where_the_cycles_give_no_growth": {"left_on_each_nm2": {"Si*": 15, "C2*": 0.78}, "most_limiting_step": "CoCp2* → Co(cyclo[CCHCHCHCH])(Cp)* + H*, in the dose and purge of CoCp2. Its barrier on the bare face is 0.39 eV. Made ten times faster both ways, it raises the growth a few cycles later from 0.038 to 0.23, the most of 22 tried that pile up no residue. Over the last 20 of 200 more cycles the mean growth is 0.23 with that haste, and 0.038 without."}}, "rev-vdW-DF2, if every adsorbate crowds every other": {"50 to 225 °C": "no growth of CoSi", "250 to 325 °C": "no growth of CoSi, with solid C favoured", "350 to 425 °C": "no growth of CoSi", "450 to 650 °C": "no growth of CoSi; the precursor by itself deposits more if its residues can form Co3C (which is unstable to its elements at 300 °C, and so stands for an impure film)"}, "rev-vdW-DF2, if a metal atom can join or leave the film with one halogen, as at a kink": {"50 °C": "no growth of CoSi", "75 to 100 °C": "no growth of CoSi, with solid C favoured", "125 to 475 °C": "no growth of CoSi, with solid SiC favoured", "500 °C": "self-limited growth, off the film's composition, with solid SiC favoured", "525 to 550 °C": "self-limited growth, off the film's composition, with solid C favoured", "575 to 650 °C": "self-limited growth, off the film's composition, with solid SiC favoured"}}, "one_simulated_cycle": {"about": "Cycle 58 of rev-vdW-DF2's simulation at 500 °C, on each nm². Only the largest amounts are given.", "doses": [{"dose": "CoCp2", "gases_given_off_less_taken_up": {"C2H2(g)": 0.94, "H2(g)": 0.5, "CoCp2(g)": -0.29}, "left_after_its_purge": {"Si*": 16, "C2*": 6.7}, "change_in_solids": {"CoSi2(s)": 0.29}}, {"dose": "SiH3Cl", "gases_given_off_less_taken_up": {"SiH3Cl(g)": -0.88, "H2(g)": 0.69, "C2H2(g)": 0.5, "SiCl2(g)": 0.31, "HCl(g)": 0.27}, "left_after_its_purge": {"Si*": 16, "C2*": 6.2}, "change_in_solids": {}}]}, "simulated_window_up_to_400_°C": {"rev-vdW-DF2": "none", "r²SCAN+rVV10": "none", "optB88-vdW": "none", "RPBE": "none", "agreement": "No functional has one.", "rev-vdW-DF2, if every adsorbate crowds every other": "none", "rev-vdW-DF2, if a metal atom can join or leave the film with one halogen, as at a kink": "none", "self-limited growth, without the window's other conditions": {"rev-vdW-DF2": "none", "r²SCAN+rVV10": "none", "optB88-vdW": "400 °C", "RPBE": "none"}}}